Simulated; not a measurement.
{"material": "amorphous B₅₉P₂₃Al₁₈ oxide", "nominal_atomic_percent": {"Al": 6.59, "B": 21.61, "O": 63.37, "P": 8.42}, "how_its_cells_were_made": "The learned potential PET-MAD-S 1.6 cooled 6 melts of about 98 atoms (starting temperature 3400 to 4100 K) at 93 to 110 K/ps, with its pressure corrected to DFT's, to 45% of their starting temperature, and then to 300 K in a few ps. VASP, in r²SCAN+rVV10 without spin, then relaxed each glass's atoms and volume at 0 K. Springs kept the hot anions from pairing. So fast a quench leaves more disorder than a real glass has, and the composition may really crystallise or unmix.", "cell": "Number 6 of 6. One cell's values scatter about the glass's.", "atoms_in_the_cell": {"Al": 6, "B": 21, "O": 63, "P": 9}, "structure": {"method": "A learned potential's quench, last relaxed in r²SCAN+rVV10 by our DFT code.", "cubic_cell_side_angstrom": 11.09, "positions_angstrom": {"Al": [[8.89, 5.83, 11.04], [11.05, 6.03, 5.85], [3.39, 2.85, 11.08], [10.94, 9.98, 8.11], [5.04, 1.16, 6.57], [7.91, 2.39, 3.02]], "B": [[8.79, 10.29, 0.95], [3.32, 4.57, 1.97], [1.51, 1.17, 10.14], [3.79, 6.66, 1.02], [0.77, 8.61, 1.63], [5.41, 6.65, 10.29], [8.26, 8.85, 4.68], [10.6, 8.67, 5.45], [3.08, 8.98, 1.55], [9.07, 2.87, 0.5], [1.88, 4.5, 6.93], [10.25, 0.86, 10.76], [8.83, 4.37, 4.93], [0.98, 6.21, 8.31], [8.98, 0.92, 7.63], [9.02, 0.95, 5.17], [5.04, 9.48, 6.96], [10.17, 9.71, 2.95], [2.54, 10.02, 7.25], [4.11, 10.89, 2.68], [6.93, 7.78, 6.65]], "O": [[1.24, 7.01, 9.44], [10.85, 1.98, 2.73], [6.99, 4.2, 8.15], [5.62, 10.64, 6.59], [6.13, 7.81, 10.59], [5.51, 10.5, 3.05], [8.51, 0.61, 6.39], [0.41, 0.41, 10.41], [7.4, 9.14, 3.68], [10.96, 6.36, 7.59], [2.53, 3.24, 7.05], [3.99, 1.24, 2.52], [5.82, 8.33, 7.14], [9.89, 0.3, 8.34], [8.45, 3.62, 6.2], [2.49, 1.38, 11.0], [1.61, 1.75, 8.82], [3.24, 10.53, 3.84], [9.58, 9.11, 4.39], [1.24, 4.82, 5.81], [0.89, 8.52, 0.23], [10.47, 8.77, 9.34], [4.56, 6.03, 0.02], [7.23, 6.45, 7.11], [7.86, 6.88, 0.99], [8.38, 3.87, 3.8], [4.06, 3.74, 2.85], [5.99, 8.23, 1.96], [8.15, 6.04, 9.41], [9.14, 10.35, 2.24], [10.42, 1.15, 5.14], [7.9, 8.28, 5.85], [2.22, 10.8, 6.09], [3.53, 3.33, 9.39], [7.73, 9.39, 0.52], [1.62, 1.31, 4.31], [5.68, 6.04, 9.06], [5.07, 8.27, 4.3], [3.93, 1.38, 7.92], [1.6, 9.97, 8.18], [10.0, 2.19, 10.8], [1.96, 5.28, 8.06], [0.21, 7.6, 5.14], [3.73, 9.35, 7.32], [3.76, 10.13, 1.55], [0.13, 10.6, 3.44], [8.3, 2.1, 8.17], [1.93, 8.8, 2.28], [10.32, 6.76, 10.87], [3.44, 5.94, 2.11], [4.97, 2.68, 0.78], [2.62, 4.05, 0.96], [10.54, 9.43, 6.53], [6.25, 2.42, 6.65], [6.13, 2.42, 3.06], [9.3, 10.99, 11.03], [3.55, 7.95, 0.77], [8.25, 1.09, 4.12], [10.66, 8.6, 2.23], [9.59, 5.41, 5.17], [8.97, 4.22, 0.3], [3.9, 1.4, 5.25], [8.29, 2.21, 1.37]], "P": [[2.79, 0.45, 4.87], [7.06, 5.73, 8.44], [0.12, 1.03, 3.78], [4.85, 2.49, 2.3], [2.92, 2.45, 8.32], [5.88, 9.05, 3.39], [6.99, 8.09, 0.78], [0.13, 7.78, 10.2], [7.52, 3.02, 7.2]]}}, "density": {"method": "The volume that VASP's r²SCAN+rVV10 gave after the learned potential's quench.", "known_error": "It was 4% from the measured density (root mean square) in 45 oxide glasses and dense films.", "g_per_cm3": 2.04}, "thermal_conductivity": {"method": "Calculated by the harmonic theory of Allen and Feldman, in r²SCAN+rVV10 without spin, by our plane-wave PAW DFT code. That relaxed the cell's atoms again at its volume, to 0.003 eV/Å, and found its force constants by perturbation theory, at 500 eV and Γ. They were interpolated to 4×4×4 wavevectors, with the long-ranged forces of the Born charges. A mode's diffusivity sums its couplings to the others by the heat flux, and we gave that sum's delta function a Gaussian's standard deviation of 1.9 meV, which is four spacings of the lower half of the modes. The modes have Bose–Einstein statistics, and the structure is frozen at every temperature. Anharmonicity, the long free paths of sound waves, any electrons' heat and a film's interfaces are left out.", "known_error": "It usually reads low, and it failed its check on films. For about 55 bulk oxide glasses at room temperature, it gave a median 0.8 of the measured value, and 0.65 to 1.1 for eight in ten. About a quarter of those were measured as diffusivities, which we multiplied by our own heat capacities. For 19 oxide and nitride films the median was 0.8 too, but that range was 0.5 to 1.6, and it predicted the changes between one laboratory's films no better than assuming none. In–Zn and In–Ga–Zn oxides read 0.45 to 0.75, and no oxide of Hf or Zr could be checked. Other temperatures are nearly unchecked, and the cold values can be much lower still, as Si₃N₄'s was at 100 K.", "at_300_k_w_per_m_k": 0.661, "along_x_y_and_z_at_300_k_w_per_m_k": [0.676, 0.716, 0.591], "by_temperature_w_per_m_k": {"100 K": 0.338, "150 K": 0.451, "200 K": 0.538, "250 K": 0.606, "300 K": 0.661, "400 K": 0.744, "500 K": 0.801, "600 K": 0.842}}, "dielectric_response": {"method": "Perturbation theory in r²SCAN+rVV10 by our DFT code, on a shifted 2×2×2 mesh, with the ions' part from the harmonic modes at Γ. One soft mode can dominate that part in a cell.", "known_error": "These weren't themselves checked against measurements. In 356 oxide cells both constants were a median 2% above those of a method in VASP, whose static constant erred by about 25% against measured oxides. That one was 1.6 to 1.8 times too high for five of nine films with much La or Zr, and only 0.4 to 0.6 of the four highest measured constants, those of Nb₂O₅, SrTa₂O₆, LaLuO₃ and a bismuth borate.", "electronic_dielectric_constant": 2.14, "static_dielectric_constant": 3.85, "mean_born_charges_e": {"Al": 2.76, "B": 2.27, "O": -1.52, "P": 3.52}}, "run_times": ["r²SCAN+rVV10 relaxation, perturbation theory with a field and Allen–Feldman sums in our DFT code (99 atoms): 392 s on 16 vCPUs (AMD EPYC)."]}